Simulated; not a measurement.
{"subject": "A step of wet etching: the Si–N bond of Si(OH)₂F–NHSiH₃, attacked in water by HF with H₃O⁺, with 3 further water molecules", "context": "The cluster is a free molecule that stands for one site of silicon nitride, with no lattice to hold it. The etchant is met in acidified HF. Clusters and etchants are crossed systematically, so this needn't be a workable etch, and one step's rate isn't a film's etch rate.", "cluster_smiles": "O[Si:1](O)(F)[NH:2][SiH3]", "etchant_smiles": "[FH:3].[OH3+]", "numbered_atoms": "1 is the centre, 2 leaves it, and 3 or an atom like it attacks. Protons on N, O, S and halogens are free to move, so the names are of the starting forms.", "total_charge": 1, "method": {"search": "A learned potential (OrbMol-v2), with a correction for the solvent that we fitted to DFT, searched at random for the complexes, intermediates and saddles, with protons passing directly or by way of the other molecules. It kept only paths on which the named etchant breaks the named bond, though a water may bind the centre too, and which leave the cluster's other bonds whole. So an attack by another of the molecules, on another bond or on a capping group may be faster. Most of that search ran on a quicker network that we taught to copy the potential, which then refined the lowest. All structures are closed shells, so no path by way of radicals, or of the solid's own electrons and holes, was searched.", "structures_and_vibrations": "B3LYP-D4 in PySCF, in a C-PCM continuum of water with SMD's radii (but at least 2 Å for metals), then converged the lowest candidates, followed each saddle downhill to both its ends by relaxations in short steps, and gave the vibrations, by differences of its forces. Its basis is def2-SVP on H to F, and def2-TZVP on heavier atoms without the main groups' f functions, with diffuse functions on N, chalcogens and halogens. Every structure, vibration and energy here is from DFT or beyond. ", "energies": "Final energies are single points by PySCF, in the def2-TZVPD basis with density fitting, in SMD's continuum of water at 25 °C, with SMD18's radii for Br and I and at least 2 Å for each metal. Elements past Kr have def2's scalar-relativistic core potentials, and there is no other relativity, no spin–orbit coupling and no counterpoise correction. The second continuum is C-PCM, with 1.2 times the van der Waals radii (1.32 Å for H, and at least 2.4 Å for metals) and no surface tensions. The values in a vacuum are on the same structures. There most ions with two or more negative charges don't bind their last electrons, which only the basis holds in. CCSD(T) is a composite estimate of its basis limit in a vacuum, with ωB97M-V's solvation energy added: Hartree–Fock in quadruple zeta, MP2's correlation extrapolated from triple and quadruple zeta (both by PySCF), and Psi4's DLPNO-CCSD(T) less its local MP2 in triple zeta, with its normal cut-offs, but for a tight one on pairs and looser ones on triples. The bases are jun-cc-pV(n+d)Z for H, B to F and Al to Cl, cc-pwCVnZ for the d block, and aug-cc-pwCVnZ less its highest diffuse shell for the heavier p block, with core potentials from Cu on. The d block's outer cores and the heavier p block's d shells are correlated, and other cores are frozen. On 14 small reactions of ours, the local approximation was 0.014 eV (0.6% of their mean size) from canonical CCSD(T) on average, and at most 0.04 eV (3%), and bound every complex a little too weakly.", "charges_and_bond_orders": "Charges, Wiberg's bond orders (both in intrinsic atomic orbitals) and frontier levels are ωB97M-V's in SMD. Atoms are numbered by their lines in that point's own structure, and angles are in degrees.", "free_energies": "A free energy adds to each method's energy the zero-point and thermal terms of a rigid rotor and harmonic oscillator, with Grimme's free-rotor entropy for soft modes, at 1 mol/L. Each state is the lowest arrangement that was found for it, with no symmetry number or entropy of conformers, so values are for one bond. Changes of conformer and of hydrogen bonds, the moves of protons away from an intermediate's centre or within the reactants' and products' complexes, and a metal's uptake of water are all taken to be fast.", "barriers_and_rates": "The barrier is the largest rise in free energy along the path, from the separate reactants, their complex, or any intermediate that is reached before that rise's top. B3LYP-D4, with estimated thermal terms, judges which minima off the path are so reached. But where such a minimum seemed deep enough to raise the barrier, and its way in lay within about 30 kJ/mol of that top, ωB97M-V at 25 °C settles it for all methods. Every method's barrier is along the path that is lowest by ωB97M-V, which needn't be its own lowest. Rates are Eyring's, with no tunnelling or recrossing. The continuum is that of pure water at 25 °C at every temperature, which is a rough stand-in for a hot or concentrated bath, and its own entropy is counted in the energy. Bringing molecules together costs a gas's entropy here, so a barrier from the separate reactants probably grows too fast with temperature, by roughly 15 kJ/mol in 100 K, and these rates give no reliable activation energy."}, "known_errors": "These calculations missed their check against measurements, in every method. On 31 measured rates of molecules in water, ωB97M-V's barriers are 13 kJ/mol (17%) off on average, which is over a hundredfold in rate. It orders 49 of 53 clearly different pairs of molecules' rates rightly, but its differences are about as far off as the measured ones are large. Against 19 etch rates of Si, Ge and their compounds, each taken as one site's barrier, it's 27 kJ/mol (30%) off, and orders only 16 of 21 clear pairs rightly, so it doesn't predict selectivities. Its 22 activation energies are 30 kJ/mol (51%) too low on average. No molecule tested an oxidation, fluoride's attack on Si, or any bond of Si or Ge but Si–O, and nothing tested HfO₂, ZrO₂, a low-k film or any III–V compound but AlN. For Si–N bonds, ωB97M-V's barriers are 38 kJ/mol (40%) too low on average against six etch rates of silicon nitride, and they wrongly make it faster than silica in dilute HF. In our own tests, three new searches in place of the one, with an earlier and less thorough way of following them up, moved 102 barriers by 4 kJ/mol (6%) on average, 13 of them by over 10, and by at most 26. Converging and vibrating the structures again in a triple-zeta basis on every atom moved 21 smaller cases' barriers by 1.2 kJ/mol (1.4%) on average, and by at most 4. The forces leave out the grid's response. Adding it, on a finer grid, moved 34 structures' free energies by 0.3 kJ/mol on average (0.4% of a typical barrier), and by at most 3.", "separate_reactants": {"about": "The zero of every level is the cluster alone at 1 mol/L, and the etchant together with its waters at 1 mol/L, each in the continuum. That leaves out the coming together of HF and H₃O⁺ from a dilute bath, whose free energy is +21 kJ/mol by ωB97M-V at 1 mol/L, from three waters round each.", "cluster": {"centre": "Si2", "centre's_charge": 1.97, "centre's_neighbours": [{"atoms": "Si2–N5", "group": "NH(Si), which leaves", "length_ang": 1.689, "bond_order": 0.81, "charge": -1.22, "hydrogen_bonds_accepted": 0}, {"atoms": "Si2–O1", "group": "OH", "length_ang": 1.632, "bond_order": 0.77, "charge": -0.91, "hydrogen_bonds_accepted": 0, "angle_from_the_leaving_atom": 114}, {"atoms": "Si2–O3", "group": "OH", "length_ang": 1.63, "bond_order": 0.76, "charge": -0.91, "hydrogen_bonds_accepted": 0, "angle_from_the_leaving_atom": 106}, {"atoms": "Si2–F4", "group": "F", "length_ang": 1.616, "bond_order": 0.61, "charge": -0.59, "hydrogen_bonds_accepted": 0, "angle_from_the_leaving_atom": 113}], "highest_filled_eV": -10.157, "lowest_empty_eV": 0.668}, "etchant_with_its_waters": {"molecules": "HF + H₃O⁺ + 3 H₂O", "highest_filled_eV": -12.274, "imaginary_modes_counted_as_real_per_cm": ["30i"]}}, "mechanism": "associative: the centre takes a new group, and the bond breaks afterwards", "lowest_path_found": [{"point": "the reactants' complex", "molecules": "Si₂H₇NO₂F⁺ + HF + 4 H₂O", "free_energy_at_25_C_kJ_per_mol": {"ωB97M-V": 26.9, "PBE0-D3(BJ)": 22.8, "r²SCAN-D4": 25.1, "LC-ωPBE-D3(BJ)": 28.4, "ωB97M-V in C-PCM": 19.0}, "energy_without_thermal_terms_by_ωB97M-V_kJ_per_mol": -43.4, "centre": "Si2", "centre's_charge": 2.0, "centre's_neighbours": [{"atoms": "Si2–N5", "group": "NH₂(Si), which leaves", "length_ang": 1.817, "bond_order": 0.56, "charge": -0.98, "hydrogen_bonds_accepted": 0}, {"atoms": "Si2–O1", "group": "OH", "length_ang": 1.596, "bond_order": 0.84, "charge": -0.92, "hydrogen_bonds_accepted": 0, "angle_from_the_leaving_atom": 107}, {"atoms": "Si2–O3", "group": "OH", "length_ang": 1.597, "bond_order": 0.85, "charge": -0.92, "hydrogen_bonds_accepted": 0, "angle_from_the_leaving_atom": 109}, {"atoms": "Si2–F4", "group": "F", "length_ang": 1.597, "bond_order": 0.65, "charge": -0.57, "hydrogen_bonds_accepted": 0, "angle_from_the_leaving_atom": 102}]}, {"point": "saddle 1", "what": "Between the two ends of its descents, Si2–F7 forms and H23 moves from F7 to O9.", "unstable_mode_per_cm": "198i", "that_mode_mostly_changes": ["Si2–F7", "F7–H23", "O9–H23"], "free_energy_at_25_C_kJ_per_mol": {"ωB97M-V": 37.6, "PBE0-D3(BJ)": 41.4, "r²SCAN-D4": 36.9, "LC-ωPBE-D3(BJ)": 41.4, "ωB97M-V in C-PCM": 35.8}, "energy_without_thermal_terms_by_ωB97M-V_kJ_per_mol": -31.0, "centre": "Si2", "centre's_charge": 1.96, "centre's_neighbours": [{"atoms": "Si2–N5", "group": "NH₂(Si), which leaves", "length_ang": 1.823, "bond_order": 0.56, "charge": -0.97, "hydrogen_bonds_accepted": 0}, {"atoms": "Si2–O1", "group": "OH", "length_ang": 1.599, "bond_order": 0.86, "charge": -0.92, "hydrogen_bonds_accepted": 0, "angle_from_the_leaving_atom": 114}, {"atoms": "Si2–O3", "group": "OH", "length_ang": 1.622, "bond_order": 0.79, "charge": -0.9, "hydrogen_bonds_accepted": 0, "angle_from_the_leaving_atom": 114}, {"atoms": "Si2–F4", "group": "F", "length_ang": 1.625, "bond_order": 0.58, "charge": -0.6, "hydrogen_bonds_accepted": 0, "angle_from_the_leaving_atom": 97}, {"atoms": "Si2–F7", "group": "F", "length_ang": 2.342, "bond_order": 0.16, "charge": -0.62, "hydrogen_bonds_accepted": 1, "angle_from_the_leaving_atom": 79}], "other_changing_bonds": [{"atoms": "F7–H23", "length_ang": 1.206, "bond_order": 0.35}, {"atoms": "O9–H23", "length_ang": 1.146, "bond_order": 0.48}]}, {"point": "intermediate 1", "what": "an adduct", "molecules": "Si₂H₇NO₂F₂ + H₃O⁺ + 3 H₂O", "free_energy_at_25_C_kJ_per_mol": {"ωB97M-V": -27.4, "PBE0-D3(BJ)": -22.4, "r²SCAN-D4": -25.4, "LC-ωPBE-D3(BJ)": -25.5, "ωB97M-V in C-PCM": -24.1}, "energy_without_thermal_terms_by_ωB97M-V_kJ_per_mol": -108.8, "centre": "Si2", "centre's_charge": 1.97, "centre's_neighbours": [{"atoms": "Si2–N5", "group": "NH₂(Si), which leaves", "length_ang": 1.959, "bond_order": 0.43, "charge": -0.93, "hydrogen_bonds_accepted": 0}, {"atoms": "Si2–O1", "group": "OH", "length_ang": 1.664, "bond_order": 0.7, "charge": -0.88, "hydrogen_bonds_accepted": 1, "angle_from_the_leaving_atom": 88}, {"atoms": "Si2–O3", "group": "OH", "length_ang": 1.667, "bond_order": 0.69, "charge": -0.88, "hydrogen_bonds_accepted": 1, "angle_from_the_leaving_atom": 87}, {"atoms": "Si2–F4", "group": "F", "length_ang": 1.682, "bond_order": 0.55, "charge": -0.63, "hydrogen_bonds_accepted": 0, "angle_from_the_leaving_atom": 178}, {"atoms": "Si2–F7", "group": "F", "length_ang": 1.634, "bond_order": 0.59, "charge": -0.6, "hydrogen_bonds_accepted": 0, "angle_from_the_leaving_atom": 87}]}, {"point": "saddle 2", "what": "Between the two ends of its descents, Si2–N5 breaks.", "unstable_mode_per_cm": "48i", "that_mode_mostly_changes": ["Si2–N5"], "free_energy_at_25_C_kJ_per_mol": {"ωB97M-V": -6.7, "PBE0-D3(BJ)": 0.2, "r²SCAN-D4": -6.7, "LC-ωPBE-D3(BJ)": 3.2, "ωB97M-V in C-PCM": -3.8}, "energy_without_thermal_terms_by_ωB97M-V_kJ_per_mol": -79.9, "centre": "Si2", "centre's_charge": 2.03, "centre's_neighbours": [{"atoms": "Si2–N5", "group": "NH₂(Si), which leaves", "length_ang": 2.728, "bond_order": 0.12, "charge": -1.0, "hydrogen_bonds_accepted": 0}, {"atoms": "Si2–O1", "group": "OH", "length_ang": 1.615, "bond_order": 0.78, "charge": -0.89, "hydrogen_bonds_accepted": 1, "angle_from_the_leaving_atom": 82}, {"atoms": "Si2–O3", "group": "OH", "length_ang": 1.627, "bond_order": 0.76, "charge": -0.88, "hydrogen_bonds_accepted": 1, "angle_from_the_leaving_atom": 80}, {"atoms": "Si2–F4", "group": "F", "length_ang": 1.614, "bond_order": 0.61, "charge": -0.59, "hydrogen_bonds_accepted": 0, "angle_from_the_leaving_atom": 175}, {"atoms": "Si2–F7", "group": "F", "length_ang": 1.598, "bond_order": 0.64, "charge": -0.57, "hydrogen_bonds_accepted": 0, "angle_from_the_leaving_atom": 76}]}, {"point": "the products' complex", "molecules": "SiH₂O₂F₂ + SiH₆N⁺ + 4 H₂O", "free_energy_at_25_C_kJ_per_mol": {"ωB97M-V": -63.7, "PBE0-D3(BJ)": -62.8, "r²SCAN-D4": -62.8, "LC-ωPBE-D3(BJ)": -58.1, "ωB97M-V in C-PCM": -75.1}, "energy_without_thermal_terms_by_ωB97M-V_kJ_per_mol": -130.7, "centre": "Si2", "centre's_charge": 2.06, "centre's_neighbours": [{"atoms": "Si2–N5", "group": "NH₃(Si), which leaves", "length_ang": 4.139, "bond_order": 0, "charge": -0.8, "hydrogen_bonds_accepted": 0}, {"atoms": "Si2–O1", "group": "OH", "length_ang": 1.603, "bond_order": 0.82, "charge": -0.94, "hydrogen_bonds_accepted": 0}, {"atoms": "Si2–O3", "group": "OH", "length_ang": 1.602, "bond_order": 0.82, "charge": -0.94, "hydrogen_bonds_accepted": 0}, {"atoms": "Si2–F4", "group": "F", "length_ang": 1.609, "bond_order": 0.62, "charge": -0.59, "hydrogen_bonds_accepted": 0}, {"atoms": "Si2–F7", "group": "F", "length_ang": 1.599, "bond_order": 0.63, "charge": -0.59, "hydrogen_bonds_accepted": 0}]}], "barrier": {"at_25_C_kJ_per_mol": {"ωB97M-V": 37.6, "PBE0-D3(BJ)": 41.4, "r²SCAN-D4": 36.9, "LC-ωPBE-D3(BJ)": 41.4, "ωB97M-V in C-PCM": 35.8}, "range_over_the_methods_kJ_per_mol": 5.6, "that_range_as_percent_of_ωB97M-V's_barrier": 15, "by_ωB97M-V_it_runs": "from the separate reactants to saddle 1", "its_parts_by_ωB97M-V_kJ_per_mol": {"energy_in_a_vacuum": -49.1, "the_continuum": 18.1, "zero_point_energy": 13.7, "thermal_enthalpy": -0.3, "minus_T_times_entropy": 55.3}, "the_same_rise_by_the_structures'_B3LYP-D4_kJ_per_mol": 39.8}, "rates": [{"celsius": 25, "barrier_by_ωB97M-V_kJ_per_mol": 37.6, "log10_of_the_rate_per_second_with_1_mol_per_L_of_etchant_with_its_parts_together": {"ωB97M-V": 6.2, "PBE0-D3(BJ)": 5.5, "r²SCAN-D4": 6.3, "LC-ωPBE-D3(BJ)": 5.5, "ωB97M-V in C-PCM": 6.5}}, {"celsius": 80, "barrier_by_ωB97M-V_kJ_per_mol": 48.1, "log10_of_the_rate_per_second_with_1_mol_per_L_of_etchant_with_its_parts_together": {"ωB97M-V": 5.8, "PBE0-D3(BJ)": 5.2, "r²SCAN-D4": 5.9, "LC-ωPBE-D3(BJ)": 5.2, "ωB97M-V in C-PCM": 6.0}}], "other_minima": [{"point": "intermediate 2", "what": "an adduct", "molecules": "Si₂H₈NO₂F₂⁺ + 4 H₂O", "free_energy_at_25_C_kJ_per_mol": {"ωB97M-V": -11.3, "PBE0-D3(BJ)": -4.8, "r²SCAN-D4": -8.9, "LC-ωPBE-D3(BJ)": -5.4, "ωB97M-V in C-PCM": -20.3}, "energy_without_thermal_terms_by_ωB97M-V_kJ_per_mol": -89.6, "centre": "Si2", "centre's_charge": 1.98, "centre's_neighbours": [{"atoms": "Si2–N5", "group": "NH₂(Si), which leaves", "length_ang": 1.935, "bond_order": 0.47, "charge": -0.94, "hydrogen_bonds_accepted": 0}, {"atoms": "Si2–O1", "group": "OH", "length_ang": 1.622, "bond_order": 0.79, "charge": -0.92, "hydrogen_bonds_accepted": 0, "angle_from_the_leaving_atom": 89}, {"atoms": "Si2–O3", "group": "OH₂", "length_ang": 1.812, "bond_order": 0.49, "charge": -0.71, "hydrogen_bonds_accepted": 0, "angle_from_the_leaving_atom": 174}, {"atoms": "Si2–F4", "group": "F", "length_ang": 1.625, "bond_order": 0.59, "charge": -0.59, "hydrogen_bonds_accepted": 0, "angle_from_the_leaving_atom": 88}, {"atoms": "Si2–F7", "group": "F", "length_ang": 1.622, "bond_order": 0.6, "charge": -0.59, "hydrogen_bonds_accepted": 0, "angle_from_the_leaving_atom": 89}]}], "ways_into_side_wells": [{"from": "intermediate 1", "to": "intermediate 2", "point": "saddle 3", "what": "Between the two ends of its descents, H12 moves from O11 to O1.", "unstable_mode_per_cm": "302i", "that_mode_mostly_changes": ["O11–H12", "O1–H12"], "free_energy_at_25_C_kJ_per_mol": {"ωB97M-V": -4.6, "PBE0-D3(BJ)": 0.2, "r²SCAN-D4": -5.3, "LC-ωPBE-D3(BJ)": -2.2, "ωB97M-V in C-PCM": -7.7}, "energy_without_thermal_terms_by_ωB97M-V_kJ_per_mol": -74.2, "centre": "Si2", "centre's_charge": 1.97, "centre's_neighbours": [{"atoms": "Si2–N5", "group": "NH₂(Si), which leaves", "length_ang": 1.851, "bond_order": 0.53, "charge": -0.97, "hydrogen_bonds_accepted": 0}, {"atoms": "Si2–O1", "group": "OH₂", "length_ang": 1.706, "bond_order": 0.61, "charge": -0.76, "hydrogen_bonds_accepted": 0, "angle_from_the_leaving_atom": 114}, {"atoms": "Si2–O3", "group": "OH", "length_ang": 1.648, "bond_order": 0.77, "charge": -0.9, "hydrogen_bonds_accepted": 0, "angle_from_the_leaving_atom": 121}, {"atoms": "Si2–F4", "group": "F", "length_ang": 1.685, "bond_order": 0.52, "charge": -0.64, "hydrogen_bonds_accepted": 0, "angle_from_the_leaving_atom": 89}, {"atoms": "Si2–F7", "group": "F", "length_ang": 1.686, "bond_order": 0.5, "charge": -0.63, "hydrogen_bonds_accepted": 0, "angle_from_the_leaving_atom": 88}], "other_changing_bonds": [{"atoms": "O1–H12", "length_ang": 1.155, "bond_order": 0.46}, {"atoms": "O11–H12", "length_ang": 1.263, "bond_order": 0.37}]}], "net_reaction": {"about": "That bond's reaction with the neutral reagent, between separate molecules in the continuum with no explicit water, each at 1 mol/L but for water, which is pure. Against eight measured equilibria, ωB97M-V's net reactions are 28 kJ/mol (109%) too favourable for the four in which HF replaces a borate's OH, and 6 (47%) off on average for the rest. Against the NBS tables (Wagman et al., J. Phys. Chem. Ref. Data 11, Suppl. 2, 1982), ωB97M-V in SMD hydrates a lone HF 14 kJ/mol (43%) too weakly, and a water 4 kJ/mol (16%) too strongly, which by itself makes the side with HF too high.", "smiles": "F + O[Si](O)(F)N[SiH3] >> N[SiH3] + O[Si](O)(F)F", "free_energy_at_25_C_kJ_per_mol": {"ωB97M-V": -64.5, "PBE0-D3(BJ)": -61.2, "r²SCAN-D4": -70.2, "LC-ωPBE-D3(BJ)": -59.4, "CCSD(T)": -65.1, "ωB97M-V in C-PCM": -66.2}, "energy_without_thermal_terms_by_ωB97M-V_kJ_per_mol": -56.2}, "other_saddles_or_held_points": {"about": "These are the structures' own B3LYP-D4 energies, with no thermal terms, above the reactants' complex. None is on the paths above.", "list": [{"between": ["intermediate 1", "an adduct"], "is_a_saddle": true, "energy_kJ_per_mol": 3.9, "changing_bonds_ang": ["N–H 1.42", "O–H 1.13"]}, {"between": ["an adduct", "an adduct"], "is_a_saddle": true, "energy_kJ_per_mol": 8.8, "changing_bonds_ang": ["O–H 1.15", "O–H 1.27"]}, {"between": ["intermediate 2", "an adduct"], "is_a_saddle": true, "energy_kJ_per_mol": 11.3, "changing_bonds_ang": ["N–H 1.33", "O–H 1.20"]}, {"between": ["the reactants' complex", "an adduct"], "is_a_saddle": true, "energy_kJ_per_mol": 32.6, "changing_bonds_ang": ["Si–F 2.24", "F–H 1.28", "O–H 1.10"]}, {"between": ["the reactants' complex", "an adduct"], "is_a_saddle": true, "energy_kJ_per_mol": 44.1, "changing_bonds_ang": ["O–H 1.39", "Si–F 2.15", "F–H 1.25", "O–H 1.08", "O–H 1.11"]}]}, "starts_in_the_search": 8943, "series": ["Si–NHSiH₃, with OH or F on the centre, in which what changes is the number of F groups on the centre", "Si(OH)₂F–NHSiH₃ with each etchant"], "structures_ang": {"the separate cluster": ["O 1.959 0.740 -1.423", "Si 1.057 0.473 -0.090", "O 0.198 1.749 0.450", "F 2.207 0.160 1.001", "N -0.049 -0.793 -0.254", "Si -1.603 -1.010 0.503", "H 1.513 0.942 -2.260", "H 0.645 2.540 0.787", "H 0.229 -1.545 -0.888", "H -1.541 -0.565 1.915", "H -2.675 -0.238 -0.178", "H -1.939 -2.452 0.436"], "the reactants' complex": ["O -0.145 -0.452 -2.122", "Si 1.283 -0.559 -1.416", "O 1.486 -1.636 -0.255", "F 2.408 -0.755 -2.532", "N 1.689 1.091 -0.774", "Si 0.705 2.524 -1.399", "F -2.727 0.663 0.900", "O -0.692 -2.555 0.882", "O -1.031 -0.243 2.316", "O 1.348 1.087 1.995", "O -2.313 -1.277 -0.930", "H -1.006 -0.772 -1.703", "H 0.697 -2.059 0.205", "H 2.692 1.282 -0.925", "H 1.373 3.713 -0.838", "H 0.779 2.468 -2.869", "H -0.653 2.328 -0.867", "H -2.630 -0.547 -0.348", "H -0.864 -1.142 1.943", "H -0.796 -3.487 1.128", "H 1.593 1.079 0.282", "H -0.178 0.248 2.222", "H -1.973 0.297 1.532", "H 1.345 1.982 2.375", "H 2.071 0.623 2.449", "H -3.068 -1.552 -1.473", "H -1.396 -2.348 0.223"], "saddle 1": ["O -1.723 -1.207 0.442", "Si -1.938 0.098 -0.456", "O -2.640 0.117 -1.919", "F -3.086 0.878 0.388", "N -0.636 1.359 -0.255", "Si -1.125 3.128 -0.123", "F -0.242 -0.784 -1.810", "O 0.766 0.734 2.105", "O 2.080 -0.862 -1.449", "O 2.179 -1.362 1.087", "O 0.109 -3.089 0.424", "H -1.011 -1.903 0.312", "H -2.119 -0.280 -2.635", "H 0.044 1.243 -1.021", "H 0.121 3.886 -0.342", "H -2.125 3.368 -1.178", "H -1.659 3.303 1.237", "H 0.325 -3.469 -0.442", "H 2.220 -1.064 -0.462", "H 0.161 0.481 2.823", "H -0.089 1.118 0.616", "H 2.481 -1.590 -1.954", "H 0.949 -0.848 -1.636", "H 3.017 -1.532 1.544", "H 1.745 -0.602 1.549", "H 0.918 -2.601 0.697", "H 1.279 1.480 2.458"], "intermediate 1": ["O -2.317 0.989 0.147", "Si -1.202 1.483 1.279", "O 0.304 2.064 0.863", "F -1.867 3.020 1.435", "N -0.412 -0.306 1.163", "Si 1.163 -0.591 2.022", "F -1.518 1.144 2.846", "O 1.214 -2.591 -0.576", "O 0.611 -0.762 -2.314", "O 1.621 1.426 -1.479", "O -1.917 -0.459 -2.144", "H -2.993 1.649 -0.074", "H 0.392 3.030 0.885", "H -0.292 -0.558 0.174", "H 2.249 -0.287 1.076", "H 1.196 0.301 3.196", "H 1.186 -2.003 2.453", "H -2.378 -1.309 -2.065", "H 2.161 -2.802 -0.546", "H 0.773 -3.438 -0.752", "H -1.116 -0.972 1.504", "H 0.871 -1.500 -1.664", "H 1.037 0.116 -1.975", "H 2.565 1.333 -1.275", "H -0.416 -0.654 -2.255", "H -2.104 0.024 -1.302", "H 1.188 1.652 -0.621"], "saddle 2": ["O 0.947 0.676 -0.381", "Si -0.388 1.325 -1.017", "O -1.799 0.517 -0.939", "F -0.096 1.244 -2.602", "N -0.998 1.671 1.619", "Si 0.314 2.433 2.495", "F -0.499 2.910 -0.838", "O -1.743 -2.171 -1.767", "O 2.274 -1.235 -1.971", "O 0.671 -1.323 1.419", "O 0.554 -2.734 -0.813", "H 0.866 0.041 0.377", "H 0.563 -2.302 0.096", "H -1.293 0.780 2.029", "H 0.776 3.605 1.718", "H 1.405 1.442 2.631", "H -0.076 2.896 3.854", "H -2.270 0.482 -0.092", "H -1.864 -1.215 -1.577", "H -1.790 -2.253 -2.733", "H -1.834 2.258 1.545", "H 2.149 -1.104 -2.924", "H 1.250 -2.204 -1.358", "H -0.120 -1.297 1.983", "H 1.963 -0.404 -1.549", "H -0.374 -2.534 -1.227", "H 1.413 -1.503 2.019"], "the products' complex": ["O 1.376 -1.456 2.062", "Si 1.041 -0.071 2.797", "O 1.710 1.269 2.227", "F -0.553 0.113 2.910", "N -1.865 -0.672 -0.087", "Si -2.930 -0.937 -1.543", "F 1.535 -0.221 4.311", "O 0.697 -1.806 -0.458", "O 2.059 -0.019 -2.002", "O -1.327 2.037 0.093", "O 1.406 2.008 -0.281", "H -2.273 -1.031 0.786", "H 1.625 1.542 1.266", "H -1.669 0.358 0.059", "H -3.119 -2.395 -1.663", "H -2.181 -0.365 -2.677", "H -4.189 -0.221 -1.270", "H 1.865 2.825 -0.528", "H 0.762 -2.709 -0.805", "H 1.215 -1.230 -1.074", "H -0.933 -1.139 -0.204", "H 3.012 -0.187 -2.091", "H 1.735 0.088 -2.912", "H -1.476 2.406 0.977", "H 1.681 1.325 -0.942", "H 1.150 -1.611 1.098", "H -0.353 2.101 -0.051"], "intermediate 2": ["O 0.720 0.868 0.611", "Si -0.814 1.289 0.293", "O -1.520 -0.378 0.354", "F -1.376 1.402 -1.227", "N -0.251 3.135 0.151", "Si 1.245 3.457 -0.840", "F -1.808 1.716 1.502", "O -1.234 -1.918 -1.750", "O -0.887 -1.805 2.371", "O 1.315 -2.933 -1.178", "O 1.529 -1.628 1.166", "H -1.038 3.695 -0.205", "H -1.343 -0.964 1.184", "H -0.097 3.495 1.103", "H 2.400 3.294 0.060", "H 1.251 2.501 -1.961", "H 1.134 4.849 -1.325", "H 0.997 -0.071 0.793", "H 0.055 -1.917 2.092", "H -1.276 -1.424 -2.586", "H 0.411 -2.653 -1.445", "H -1.427 -0.962 -0.465", "H -1.274 -2.695 2.368", "H 1.529 -2.168 0.329", "H 1.274 -3.900 -1.119", "H 2.422 -1.694 1.538", "H -1.934 -2.589 -1.816"], "saddle 3": ["O -1.495 0.133 -0.566", "Si -1.094 -1.234 0.373", "O -2.144 -2.440 0.771", "F -0.568 -2.002 -1.032", "N 0.645 -1.244 1.008", "Si 0.922 -1.501 2.793", "F -1.519 -0.378 1.761", "O 1.885 1.085 -2.361", "O 1.444 1.348 0.412", "O -1.215 2.486 0.552", "O -0.698 0.587 -2.800", "H -1.127 0.297 -1.648", "H -2.176 -3.181 0.148", "H 1.025 -0.277 0.772", "H 0.763 -0.194 3.452", "H 2.309 -1.997 2.906", "H -0.048 -2.506 3.262", "H 1.637 1.326 -0.551", "H 2.253 1.848 -2.835", "H 2.489 0.350 -2.557", "H -1.535 1.028 -0.104", "H 1.218 -1.893 0.452", "H 0.616 1.865 0.491", "H -1.452 3.254 0.006", "H -1.609 2.656 1.423", "H -0.814 -0.162 -3.408", "H 0.286 0.747 -2.723"]}, "run_times": ["search by a learned potential (OrbMol-v2) plus a model of solvation (27 atoms): 779 s on 32 vCPUs (AMD EPYC).", "convergence of saddles, with the descents to their ends, by B3LYP-D4 in C-PCM water, in PySCF, 8 runs (27 atoms): 222 to 978 s each on 8 vCPUs (AMD EPYC, Intel Xeon).", "relaxation of the lowest candidates by B3LYP-D4 in C-PCM water, in PySCF, 5 runs (27 atoms): 231 to 492 s each on 8 vCPUs (AMD EPYC, Intel Xeon).", "vibrations by B3LYP-D4 in C-PCM water, in PySCF, 8 runs (27 atoms): 655 to 927 s each on 16 vCPUs (AMD EPYC, Intel Xeon).", "def2-TZVPD single points in PySCF, in four functionals in SMD water, and in ωB97M-V also in C-PCM and a vacuum, 15 runs (2 to 27 atoms): 11 to 1,449 s each on 4 vCPUs (AMD EPYC, Intel Xeon).", "search by a learned potential (OrbMol-v2) plus a model of solvation, 3 runs (12 to 15 atoms): 90 to 392 s each on 16 vCPUs (AMD EPYC, Intel Xeon).", "relaxation of the lowest candidates by B3LYP-D4 in C-PCM water, in PySCF, 9 runs (2 to 15 atoms): 12 to 185 s each on 4 vCPUs (AMD EPYC, Intel Xeon).", "vibrations by B3LYP-D4 in C-PCM water, in PySCF, 5 runs (2 to 15 atoms): 7 to 370 s each on 4 vCPUs (AMD EPYC).", "search by a learned potential (OrbMol-v2) plus a model of solvation, 3 runs (2 to 7 atoms): 11 to 118 s each on 4 vCPUs (AMD EPYC)."]}